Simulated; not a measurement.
{"formula": "Mn2CuSn2", "space_group": "Pmma", "property": "electric field gradients and quadrupole couplings", "method": {"name": "r²SCAN", "program": "dft", "known_error": "In our tests on 74 crystals, none a known magnet or with a U, 83 quadrupole couplings lay typically 10% from the measured ones, but small ones can be far off, and in four salts with nearly degenerate d orbitals Fe's Mössbauer splittings were mostly 1.6 to 3 times too large."}, "notes": ["The gradients are for atoms at rest. Vzz is the tensor's principal value of largest size. A coupling is the size of eQVzz/h, for the isotope's tabulated quadrupole moment Q (Stone, IAEA, INDC(NDS)-0833, 2021). A site's number counts its element's sites in the structure's order.", "Spin–orbit coupling is left out, which can move the gradients at and beside Sn. In our tests it moved some heavy elements' by next to nothing, and Bi's in Bi₂Se₃ by over half.", "The gradients are those of the magnetic state, whose order, uneven filling of the orbitals or slight distortion can give a site a gradient or an asymmetry that the structure's symmetry forbids. Where it makes a site's atoms differ, the largest is given. An NQR line leaves out the hyperfine field of that order, which would split it.", "The remaining notes are on the crystal's structure and ground state.", "r²SCAN puts grey tin, the reference for Sn, about 0.1 eV per atom too far below white tin, the metal (against the real difference in Mehl et al., arXiv:2010.07168). So a metal's formation energy can be about 0.1 eV too high for each Sn atom, as our fit to measured intermetallics also finds, with a wide scatter. That changes its energy above the hull only where elemental Sn is a competing phase.", "r²SCAN can give a metal moments that are too large, or that the real one lacks, and can choose the wrong order.", "r²SCAN's large moments on Mn made several metals' volumes over 5% too large in our tests."], "caution": "The crystal's structure or ground state is in some doubt; see the notes after the results.", "structure": {"cell": {"a": 5.396, "b": 4.318, "c": 7.601}, "sites": [["Mn", "2a", 0, 0, 0], ["Mn", "2e", 0.25, 0, 0.351], ["Cu", "2d", 0, 0.5, 0.5], ["Sn", "2e", 0.25, 0, 0.6951], ["Sn", "2f", 0.25, 0.5, 0.1302]], "relaxed_in": "r²SCAN", "starting_structure": "a calculated one from the Open Quantum Materials Database"}, "values": {"sites": {"Mn1": {"Vzz_1e21_V_per_m2": -5.66, "asymmetry": 0.64, "isotope": "55Mn", "quadrupole_coupling_size_MHz": 45.2, "highest_NQR_line_MHz": 12.7}, "Mn2": {"Vzz_1e21_V_per_m2": -1.86, "asymmetry": 0.27, "isotope": "55Mn", "quadrupole_coupling_size_MHz": 14.9, "highest_NQR_line_MHz": 4.4}, "Cu": {"Vzz_1e21_V_per_m2": 2.12, "asymmetry": 0.66, "Vzz_axis": "at 86° to its shortest bond (to Cu)", "isotope": "63Cu", "quadrupole_coupling_size_MHz": 11.3, "highest_NQR_line_MHz": 6.03}, "Sn1": {"Vzz_1e21_V_per_m2": 25.7, "asymmetry": 0.14}, "Sn2": {"Vzz_1e21_V_per_m2": -20.4, "asymmetry": 0.15}}}, "ground_state": {"method": "r²SCAN", "program": "dft", "energy_above_hull_meV_per_atom": 76, "magnetic_order": "antiferromagnetic", "kind_of_order_is_decided_in_this_method": false}, "notes_on_the_results": {"notes": ["By Löwdin's projections, Cu's d orbitals hold 9.76 electrons, and dxy + dx²−y² − (dxz + dyz)/2 − dz² is −0.03, with z along the axis of Vzz. These counts move charge from anions to cations, so they compare only between sites with like neighbours, and to about 0.03 electron. A positive imbalance makes Vzz more positive, but uneven p orbitals, which aren't counted, often outweigh it.", "At Mn1, Mn2, Sn1 and Sn2, a coarser mesh of k-points may change the gradient by up to a quarter, or by 0.04 × 10²¹ V/m² where it is small.", "The remaining notes are on the crystal's structure and ground state.", "The magnetic order is undecided, since the lowest states are too close to rank with confidence."]}, "run_times": {"this_property": ["r²SCAN single point with electric field gradients, 2 runs (20 atoms, spin-polarised): 45 s (252 k-points) and 48 s (528 k-points) on 16 vCPUs (AMD EPYC).", "r²SCAN single point (20 atoms, 252 k-points, spin-polarised): 67 s on 16 vCPUs (Intel Xeon).", "Together these used 43 vCPU-minutes."]}}